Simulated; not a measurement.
{"formula": "Ca2Ni3RhSb4", "space_group": "P-4m2", "property": "Mössbauer parameters", "of": {"nucleus": "121Sb"}, "method": {"name": "r²SCAN", "program": "dft", "known_error": "In our tests its isomer shifts missed 16 measured ones by 0.5 mm/s on average, and its quadrupole couplings missed 83 measured ones of various elements, three of them Sb's, by 10% in the median."}, "notes": ["The parameters are for atoms at rest. Velocities are for the γ ray of 37.13 keV. The coupling is eQVzz, for the ground level's tabulated quadrupole moment Q of −543 mb (Stone, IAEA, INDC(NDS)-0833, 2021). A site's number counts its element's sites in the structure's order.", "The isomer shift is against InSb, from the density at the nucleus by a straight line that is fitted to the measured shifts of 16 sites. In our tests that line put InSb itself at +0.47 mm/s, and not at zero. How well it ranks similar crystals hasn't been tested.", "Spin–orbit coupling is left out, which can move the gradients at and beside Sb. In our tests it moved some heavy elements' by next to nothing, and Bi's in Bi₂Se₃ by over half."], "structure": {"cell": {"a": 4.442, "c": 10.182}, "sites": [["Ca", "2g", 0, 0.5, 0.2422], ["Ni", "1a", 0, 0, 0], ["Ni", "2g", 0, 0.5, 0.6233], ["Rh", "1b", 0.5, 0.5, 0], ["Sb", "1c", 0.5, 0.5, 0.5], ["Sb", "1d", 0, 0, 0.5], ["Sb", "2g", 0, 0.5, 0.8676]], "relaxed_in": "r²SCAN", "starting_structure": "a calculated one from the Alexandria database"}, "values": {"sites": {"Sb1": {"isomer_shift_mm_per_s": 0.19, "quadrupole_coupling_mm_per_s": 8.26, "Vzz_1e21_V_per_m2": -18.8, "asymmetry": 0, "Vzz_axis": "along c"}, "Sb2": {"isomer_shift_mm_per_s": 0.18, "quadrupole_coupling_mm_per_s": 8.44, "Vzz_1e21_V_per_m2": -19.2, "asymmetry": 0, "Vzz_axis": "along c"}, "Sb3": {"isomer_shift_mm_per_s": 2.06, "quadrupole_coupling_mm_per_s": -1.16, "Vzz_1e21_V_per_m2": 2.65, "asymmetry": 0.49, "Vzz_axis": "at right angles to c"}}, "mean_isomer_shift_mm_per_s": 1.12}, "ground_state": {"method": "r²SCAN", "program": "dft", "energy_above_hull_meV_per_atom": 30, "magnetic_order": "none"}, "notes_on_the_results": {"notes": ["By Löwdin's projections, Sb1's valence shell holds 1.66 s and 3.59 p electrons, of which the p orbital along the axis of Vzz holds 1.38 electrons, and the two across it 1.10 each on average; Sb2's valence shell holds 1.66 s and 3.58 p electrons, of which the p orbital along the axis of Vzz holds 1.38 electrons, and the two across it 1.10 each on average; Sb3's valence shell holds 1.56 s and 3.73 p electrons, of which the p orbital along the axis of Vzz holds 1.28 electrons, and the two across it 1.23 each on average. These counts move charge from anions to cations, so they compare only between sites with like neighbours, and to about 0.03 electron. In our tests such counts followed large changes of a gradient, but not always those of about 10%. In a few test crystals an s electron was worth about −19 mm/s of shift, and a p electron +1."]}, "run_times": {"this_property": ["r²SCAN single point with electric field gradients, 2 runs (10 atoms): 40 s (968 k-points) and 57 s (1,960 k-points) on 16 vCPUs (Intel Xeon).", "r²SCAN single point (10 atoms, 432 k-points): 2.2 min on 4 vCPUs (Intel Xeon).", "Together these used 35 vCPU-minutes."]}}